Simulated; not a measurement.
{"formula": "Co2Si3", "space_group": "P-4c2", "property": "electric field gradients and quadrupole couplings", "method": {"name": "r²SCAN", "program": "dft", "known_error": "In our tests on 74 crystals, none a known magnet or with a U, 83 quadrupole couplings lay typically 10% from the measured ones, but small ones can be far off, and in four salts with nearly degenerate d orbitals Fe's Mössbauer splittings were mostly 1.6 to 3 times too large."}, "notes": ["The gradients are for atoms at rest. Vzz is the tensor's principal value of largest size. A coupling is the size of eQVzz/h, for the isotope's tabulated quadrupole moment Q (Stone, IAEA, INDC(NDS)-0833, 2021). A site's number counts its element's sites in the structure's order.", "The gradients are those of the magnetic state, whose order, uneven filling of the orbitals or slight distortion can give a site a gradient or an asymmetry that the structure's symmetry forbids. Where it makes a site's atoms differ, the largest is given. An NQR line leaves out the hyperfine field of that order, which would split it.", "The remaining notes are on the crystal's structure and ground state.", "A real form can lie above another if it is made at high pressure or temperature. DFT can also misrank two forms, as r²SCAN puts rutile above anatase, and hcp Co above bcc.", "r²SCAN puts the magnetic metals Cr, Fe and Co too low in energy beside many of their compounds, so one that has been made can seem unstable, most of all where that element is among its competing phases."], "caution": "Some of these results are doubtful; see the notes after them.", "structure": {"cell": {"a": 5.35, "c": 8.336}, "sites": [["Co", "2a", 0, 0, 0.25], ["Co", "2d", 0.5, 0.5, 0], ["Co", "4i", 0, 0.5, 0.1304], ["Si", "4e", 0.3276, 0.3276, 0.25], ["Si", "8j", 0.1519, 0.3007, 0.9057]], "relaxed_in": "r²SCAN", "starting_structure": "a calculated one from the Materials Project"}, "values": {"sites": {"Co1": {"Vzz_1e21_V_per_m2": -5.69, "asymmetry": 0.28, "Vzz_axis": "along c", "isotope": "59Co", "quadrupole_coupling_size_MHz": 57.8, "highest_NQR_line_MHz": 12.3}, "Co2": {"Vzz_1e21_V_per_m2": 3.38, "asymmetry": 0.0, "Vzz_axis": "along c", "isotope": "59Co", "quadrupole_coupling_size_MHz": 34.3, "highest_NQR_line_MHz": 7.35}, "Co3": {"Vzz_1e21_V_per_m2": -1.46, "asymmetry": 0.41, "Vzz_axis": "at right angles to c", "isotope": "59Co", "quadrupole_coupling_size_MHz": 14.9, "highest_NQR_line_MHz": 3.13}, "Si1": {"Vzz_1e21_V_per_m2": -4.54, "asymmetry": 0.14}, "Si2": {"Vzz_1e21_V_per_m2": -5.49, "asymmetry": 0.76}}}, "ground_state": {"method": "r²SCAN", "program": "dft", "energy_above_hull_meV_per_atom": 264, "magnetic_order": "ferromagnetic"}, "notes_on_the_results": {"notes": ["By Löwdin's projections, Co1's d orbitals hold 8.06 electrons, and dxy + dx²−y² − (dxz + dyz)/2 − dz² is −0.15, with z along the axis of Vzz; Co2's d orbitals hold 8.06 electrons, and dxy + dx²−y² − (dxz + dyz)/2 − dz² is +0.19, with z along the axis of Vzz; Co3's d orbitals hold 8.05 electrons, and dxy + dx²−y² − (dxz + dyz)/2 − dz² is −0.03, with z along the axis of Vzz. These counts move charge from anions to cations, so they compare only between sites with like neighbours, and to about 0.03 electron. A positive imbalance makes Vzz more positive, but uneven p orbitals, which aren't counted, often outweigh it.", "At Si1 and Si2, a coarser mesh of k-points may change the gradient by up to a quarter, or by 0.04 × 10²¹ V/m² where it is small.", "The remaining notes are on the crystal's structure and ground state.", "Another structure of this formula, one from OQMD in space group P-3m1, lies 204 meV per atom below the crystal.", "DFT often gives a metal weak moments that the real one lacks, so this one's may not be real."]}, "run_times": {"this_property": ["r²SCAN single point with electric field gradients, 2 runs (20 atoms, spin-polarised): 59 s (810 k-points) and 77 s (384 k-points) on 16 vCPUs.", "r²SCAN single point (20 atoms, 384 k-points, spin-polarised): 37 s on 16 vCPUs (AMD EPYC).", "Together these used 46 vCPU-minutes."]}}